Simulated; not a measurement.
{"formula": "PtAu2", "space_group": "R-3m", "property": "Bader charges", "method": {"name": "r²SCAN, with Bader's analysis of the density", "program": "our DFT code", "known_error": "In our tests on over 100 crystals, our DFT code's and VASP's mean charges of an element differed by 0.01 e in the median, and by about 0.3 e at most, in perchlorates, where our DFT code's match a calculation with all the electrons."}, "notes": ["A Bader charge is not an oxidation state: in a salt it's usually smaller, and in an alloy it also counts how the atoms share the space.", "Our own script averages the atoms' charges, and gives any maximum of the density on a bond between two like atoms of a non-metal or metalloid to those atoms.", "Electrons between the atoms, as in an electride, count as an atom's unless the density has a maximum there.", "The values leave out spin–orbit coupling."], "caution": "The crystal's structure or ground state is in some doubt; see the notes after the results.", "structure": {"cell": {"a": 2.845, "c": 42.852}, "sites": [["Pt", "3a", 0, 0, 0], ["Pt", "3b", 0, 0, 0.5], ["Au", "6c", 0, 0, 0.1119], ["Au", "6c", 0, 0, 0.2782]], "relaxed_in": "r²SCAN", "starting_structure": "a calculated one from the Alexandria database"}, "values": {"mean_charges_e": {"Pt": -0.07, "Au": 0.03}, "mean_basin_volumes_Å3": {"Pt": 16.7, "Au": 16.7}}, "ground_state": {"method": "r²SCAN", "program": "our DFT code", "energy_above_hull_meV_per_atom": 19, "magnetic_order": "none"}, "notes_on_the_results": {"notes": ["The remaining notes are on the crystal's structure and ground state.", "Another structure of this formula, one from Alexandria in space group P-3m1, lies 6 meV per atom below the crystal."]}, "run_times": {"this_property": ["Our DFT code, r²SCAN single point with Bader charges (6 atoms, 1,323 k-points): 36 s on 4 vCPUs (Intel Xeon)."]}}